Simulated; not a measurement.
{"formula": "Ac3SiSe2", "space_group": "Immm", "property": "relaxed structure and formation energy", "method": {"name": "r²SCAN+rVV10", "program": "dft", "known_error": "On compounds with a large volume per atom in our tests, it missed measured formation enthalpies by 0.06 eV per atom and volumes by 1.7% on average."}, "notes": ["A learned potential took the relaxation's first steps, and DFT finished it. No distortion of lower symmetry was looked for, except any that an order of spins or orbitals brings, so the crystal may be unstable against one.", "The values with spin–orbit coupling rest on a further run, with no atom moved. All the others leave it out.", "The hull is built from a list of measured and predicted phases of these elements, in the same method. Most of those were relaxed by a learned potential and then loosely by DFT, which in a few left the potential's cell as it was.", "The states at the Fermi level are averaged over about 0.1 eV.", "A label such as Ac1 counts that element's sites, in the structure's order.", "The formation energy is relative to fcc Ac, diamond Si and trigonal Se.", "Actinium has no stable isotope, so this crystal is radioactive."], "caution": "Some of these results are doubtful; see the notes after them.", "values": {"formation_energy_eV_per_atom": -1.773, "energy_above_hull_meV_per_atom": 0, "cohesive_energy_eV_per_atom": 5.4, "band_gap_eV": 0.0, "states_at_fermi_level_per_eV_per_atom": 0.31, "unenhanced_sommerfeld_coefficient_mJ_per_K2_per_mol_of_atoms": 0.73, "density_g_per_cm3": 7.38, "volume_Å3_per_atom": 32.5, "magnetic_order": "none", "formation_energy_with_spin_orbit_eV_per_atom": -1.766, "band_gap_with_spin_orbit_eV": 0.0, "states_at_fermi_level_with_spin_orbit_per_eV_per_atom": 0.31, "dimensions_of_bonding": 3, "is_polar": false, "nearest_neighbours_Å": {"Ac–Si": 3.13, "Ac–Se": 3.18}, "neighbours": {"Ac1": "2 Si at 3.18 Å and 4 Se at 3.21 Å", "Ac2": "2 Si at 3.13 Å and 4 Se (2 at 3.18 and 2 at 3.26 Å)", "Si": "6 Ac (4 at 3.13 and 2 at 3.18 Å) [octahedron]", "Se": "6 Ac (2 at 3.18, 2 at 3.21 and 2 at 3.26 Å) [SeAc₆ octahedron]"}, "lowest_mixture_of_other_formulas": [{"formula": "Ac4SiSe3", "space_group": "Cmmm", "share_of_atoms": 0.667, "formation_energy_eV_per_atom": -1.877, "structure_is_from": "Alexandria"}, {"formula": "Ac2SiSe", "space_group": "C2/c", "share_of_atoms": 0.333, "formation_energy_eV_per_atom": -1.487, "structure_is_from": "Alexandria"}], "energy_above_that_mixture_meV_per_atom": -25}, "structure": {"cell": {"a": 4.531, "b": 6.357, "c": 13.543}, "sites": [["Ac", "2a", 0, 0, 0], ["Ac", "4i", 0, 0, 0.3404], ["Si", "2d", 0.5, 0, 0.5], ["Se", "4j", 0.5, 0, 0.1677]], "relaxed_in": "r²SCAN+rVV10", "before_relaxation": {"source": "a calculated one from the Alexandria database", "space_group": "Immm", "cell": {"a": 4.546, "b": 6.377, "c": 13.56}, "sites": [["Ac", "2a", 0, 0, 0], ["Ac", "4i", 0, 0, 0.3407], ["Si", "2d", 0.5, 0, 0.5], ["Se", "4j", 0.5, 0, 0.1675]]}}, "notes_on_the_results": {"notes": ["Through its 4 Se, Ac1 shares edges with 4 Ac, and corners with 12 Ac (Ac–Se–Ac 89 to 179°). Through its 4 Se, Ac2 shares edges with 5 Ac, and corners with 10 Ac (Ac–Se–Ac 88 to 179°). That count leaves out Si.", "Another structure of this formula, one built by analogy with a form of Th₃SiSe₂, in space group C2/m, lies 1 meV per atom above the crystal, which counts as a tie, and has nearly the same volume.", "The relaxed crystal is itself among the listed phases, one from Alexandria.", "No lower state came from starting with parallel spins. The first, coarse run had moments, which died in the relaxation."]}, "run_times": {"relaxation_and_ground_state": ["The learned potential PET-MAD, first guess at the structure, which DFT may not use (6 atoms): 11 s on 4 vCPUs (AMD EPYC).", "r²SCAN+rVV10 single point, 5 runs (6 atoms): from 22 s (160 k-points, light settings) to 70 s (160 k-points, spin-polarised, light settings) on 4 vCPUs (Intel Xeon), summing to 4.2 min.", "r²SCAN+rVV10 relaxation (6 atoms, 192 k-points, spin-polarised, 6 steps): 1.9 min on 16 vCPUs (Intel Xeon).", "r²SCAN+rVV10 single point with band energies (6 atoms, 240 k-points, bands at 220 k-points): 29 s on 16 vCPUs (Intel Xeon).", "r²SCAN+rVV10 single point with density of states (6 atoms, 135 k-points, 1,080-point k-mesh for the density of states): 27 s on 16 vCPUs (Intel Xeon).", "r²SCAN+rVV10+SOC single point with density of states (6 atoms, 135 k-points, 1,080-point k-mesh for the density of states): 3.0 min on 16 vCPUs (Intel Xeon).", "Together these used 1.9 vCPU-hours."]}}